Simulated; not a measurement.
{"formula": "CoPd4Au", "space_group": "Pmmm", "property": "magnetic ground state among collinear orders", "method": {"name": "r²SCAN", "program": "dft", "known_error": "On metals of V to Ni other than oxides and halides in our tests, it told rightly whether a magnet has a net moment or is an antiferromagnet in 82 of 96, made strong magnets' net moments 14% too large on average, and gave moments to 13 of 22 that have no magnetic order. Its competing phases and elements may have used any of our builds. Put on one zero, their energies agreed within 0.13 meV per atom in nine of ten, but about one magnetic run in fifty ended in another state."}, "notes": ["The moments are spins alone, and a site's is that within a sphere whose radius is about 0.4 of its atom's shortest bond.", "A label such as Pd1 counts that element's sites, in the structure's order.", "The values with spin–orbit coupling rest on a further run, with no atom moved and the spins started along c. All the others leave it out.", "Moments that are too large can reverse the polarisation's sign, as they do in iron.", "r²SCAN puts the magnetic metals Cr, Fe and Co too low in energy beside many of their compounds, so one that has been made can seem unstable, most of all where that element is among its competing phases.", "In our tests r²SCAN made most magnetic metals' net moments too large, a few by over half. A weak moment can be several times too large, and even a large one may not be real."], "caution": "Some of these results are doubtful; see the notes after them.", "structure": {"cell": {"a": 2.764, "b": 3.865, "c": 8.372}, "sites": [["Co", "1a", 0, 0, 0], ["Pd", "2q", 0, 0, 0.3232], ["Pd", "2t", 0.5, 0.5, 0.1554], ["Au", "1h", 0.5, 0.5, 0.5]], "relaxed_in": "r²SCAN", "starting_structure": "a calculated one from the Alexandria database"}, "values": {"magnetic_order": "ferromagnetic", "kind_of_order_is_decided_in_this_method": true, "net_moment_μB_per_formula_unit": 3.08, "magnetisation_T": 0.4, "site_moments_μB": {"Co": 2.35, "Pd1": 0.14, "Pd2": 0.28}, "spin_polarisation_at_fermi_level_percent": -57, "with_spin_orbit": {"sizes_of_spin_moments_μB": {"Co": 2.34, "Pd": {"from": 0.12, "to": 0.27}}, "net_spin_moment_μB_per_formula_unit": 3.01}, "without_it_on_the_same_k_points": {"sizes_of_spin_moments_μB": {"Co": 2.34, "Pd": {"from": 0.13, "to": 0.27}}, "net_spin_moment_μB_per_formula_unit": 3.02}, "list_of_orders": [{"order": "parallel spins", "energy_meV_per_magnetic_atom": 0}, {"order": "spins opposed in none of the Co–Co pairs at 2.76 Å, none at 3.87 Å and all at 8.38 Å", "energy_meV_per_magnetic_atom": 14.1}, {"order": "spins opposed in none of the Co–Co pairs at 2.76 Å, half at 3.87 Å and none at 8.38 Å", "energy_meV_per_magnetic_atom": 42}, {"order": "spins opposed in half of the Co–Co pairs at 2.76 Å, none at 3.87 Å and none at 8.38 Å", "energy_meV_per_magnetic_atom": 62}, {"order": "spins opposed in all of the Co–Co pairs at 2.76 Å, none at 3.87 Å and none at 8.38 Å", "energy_meV_per_magnetic_atom": 69}]}, "ground_state": {"method": "r²SCAN", "program": "dft", "energy_above_hull_meV_per_atom": 30}, "notes_on_the_results": {"notes": ["By their coarse meshes of k-points, the list's energies can be several meV off.", "The polarisation is averaged over about 0.1 eV, and is negative since it favours the minority spin.", "This is the lowest state found from 12 collinear starts. The list's distances and energies, per Co, are from rougher runs with fewer k-points, on the structure relaxed from parallel spins. With the two compared states relaxed and with the full k-points, the best other state lies 13.3 meV per Co higher. The list leaves out further states, from +78 up."]}}